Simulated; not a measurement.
{"formula": "BaReH9", "space_group": "Cmcm", "property": "effective masses", "method": {"name": "r²SCAN without spin–orbit coupling or phonons, as the bare bands' conductivity masses, averaged over each edge's carriers at 300 K", "program": "The DFT code and BoltzTraP2 26.3.1", "known_error": "In our tests against HSE06 with spin–orbit coupling, r²SCAN's mean masses were 8% off for the electrons of 12 semiconductors and 13% off for the holes of nine, which were mostly too light."}, "notes": ["A carrier's mass is the harmonic mean over directions.", "The distance to the next band is the least at one k-point, among the states within 0.1 eV of the edge.", "Spin–orbit coupling on its heavy atoms can change the masses markedly.", "The remaining notes are on the crystal's structure and ground state.", "The gap in r²SCAN is typically 20 to 30% too narrow, by our tests.", "With spin–orbit coupling a gap in r²SCAN is usually too narrow, so it needn't be nearer the real one than the gap without."], "values": {"electron_mass_mₑ": 1.2, "electron_masses_by_direction_mₑ": {"along c": 0.64, "along b": 1.6, "along a": 3.1}, "electron_density_of_states_mass_mₑ": 1.4, "effective_density_of_conduction_states_at_300_K_per_cm3": 3.9e+19, "conduction_bottom_at": "Γ", "distance_to_the_next_conduction_band_eV": 0.76, "hole_mass_mₑ": 1.2, "hole_masses_by_direction_mₑ": {"along b": 0.76, "along c": 1.5, "along a": 1.7}, "hole_density_of_states_mass_mₑ": 1.2, "effective_density_of_valence_states_at_300_K_per_cm3": 3.2e+19, "valence_top_at": "Γ", "distance_to_the_next_valence_band_eV": 0.06}, "structure": {"cell": {"a": 5.287, "b": 9.145, "c": 9.363}, "sites": [["Ba", "4a", 0, 0, 0], ["Re", "4c", 0, 0.3334, 0.25], ["H", "4c", 0, 0.1527, 0.25], ["H", "8f", 0, 0.4234, 0.0946], ["H", "8g", 0.225, 0.4652, 0.25], ["H", "16h", 0.2281, 0.2656, 0.1411]], "relaxed_in": "r²SCAN", "starting_structure": "a calculated one from the Open Quantum Materials Database"}, "ground_state": {"method": "r²SCAN", "program": "dft", "energy_above_hull_meV_per_atom": 0, "magnetic_order": "none"}, "run_times": {"this_property": ["r²SCAN single point with band energies, 5 runs (22 atoms, 48 k-points): from 9 s (bands at 253 k-points) to 13 s (bands at 320 k-points) on 16 vCPUs (AMD EPYC), summing to 54 s.", "r²SCAN single point with band energies (22 atoms, 48 k-points, bands at 9 k-points): 8 s on 4 vCPUs (AMD EPYC).", "BoltzTraP2, band interpolation and Boltzmann transport (22 atoms, 6 bands, 543 irreducible k-points): 21 s on 4 vCPUs (AMD EPYC).", "Together these used 16 vCPU-minutes."]}}